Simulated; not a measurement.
{"formula": "ScMn6Sn4Ge2", "space_group": "Amm2", "property": "magnetic ground state among collinear orders", "method": {"name": "r²SCAN", "program": "dft", "known_error": "On metals of V to Ni other than oxides and halides in our tests, it told rightly whether a magnet has a net moment or is an antiferromagnet in 82 of 96, made strong magnets' net moments 14% too large on average, and gave moments to 13 of 22 that have no magnetic order. Its competing phases and elements may have used any of our builds. Put on one zero, their energies agreed within 0.13 meV per atom in nine of ten, but about one magnetic run in fifty ended in another state."}, "notes": ["The moments are spins alone, and a site's is that within a sphere whose radius is about 0.4 of its atom's shortest bond.", "A label such as Mn1 counts that element's sites, in the structure's order.", "The values with spin–orbit coupling rest on a further run, with no atom moved and the spins started along c. All the others leave it out.", "r²SCAN puts grey tin, the reference for Sn, about 0.1 eV per atom too far below white tin, the metal (against the real difference in Mehl et al., arXiv:2010.07168). So a metal's formation energy can be about 0.1 eV too high for each Sn atom, as our fit to measured intermetallics also finds, with a wide scatter. That changes its energy above the hull only where elemental Sn is a competing phase.", "Plain r²SCAN's moments in the antiferromagnetic metals that we tested were about right where the measured ones are large, but 1 to 2 μB too high where those are about 2 μB or less. Plain r²SCAN also gives moments, small or large, to many metals that have no magnetic order.", "r²SCAN's large moments on Mn made several metals' volumes over 5% too large in our tests."], "caution": "Some of these results are doubtful; see the notes after them.", "structure": {"cell": {"a": 8.605, "b": 5.565, "c": 9.595}, "sites": [["Sc", "2a", 0, 0, 0], ["Mn", "4c", 0.2688, 0, 0.4981], ["Mn", "8f", 0.2619, 0.2489, 0.2482], ["Sn", "2a", 0, 0, 0.3329], ["Sn", "2a", 0, 0, 0.662], ["Sn", "4c", 0.3363, 0, 0.0015], ["Ge", "2b", 0.5, 0, 0.3212], ["Ge", "2b", 0.5, 0, 0.6698]], "relaxed_in": "r²SCAN", "starting_structure": "a calculated one from the Open Quantum Materials Database"}, "values": {"magnetic_order": "antiferromagnetic", "kind_of_order_is_decided_in_this_method": true, "net_moment_μB_per_formula_unit": 0.0, "site_moments_μB": {"Mn1": [3.52, -3.52], "Mn2": [3.35, -3.35], "Sn1": [0.05, -0.05], "Sn2": [0.1, -0.1], "Sn3": [0.04, -0.04], "Ge1": [0.07, -0.07], "Ge2": [0.16, -0.16]}, "with_spin_orbit": {"sizes_of_spin_moments_μB": {"Mn": {"from": 3.35, "to": 3.52}, "Ge": 0.12}}, "without_it_on_the_same_k_points": {"sizes_of_spin_moments_μB": {"Mn": {"from": 3.35, "to": 3.52}, "Ge": 0.12}}, "list_of_orders": [{"order": "the ground state's order (spins opposed in 1/3 of the Mn–Mn pairs at 2.80 Å, none at 3.99 Å and none at 4.56 Å)", "energy_meV_per_magnetic_atom": -6.4}, {"order": "parallel spins", "energy_meV_per_magnetic_atom": 0}, {"order": "spins opposed in none of the Mn–Mn pairs at 2.80 Å, none at 3.99 Å and all at 4.56 Å", "energy_meV_per_magnetic_atom": 13.2}, {"order": "spins opposed in 2/3 of the Mn–Mn pairs at 2.80 Å, none at 3.99 Å and all at 4.56 Å", "energy_meV_per_magnetic_atom": 51}]}, "ground_state": {"method": "r²SCAN", "program": "dft", "energy_above_hull_meV_per_atom": 58}, "notes_on_the_results": {"notes": ["By their coarse meshes of k-points, the list's energies can be several meV off.", "The crystal's structure is within 0.1 Å of space group Cmmm.", "The crystal's relaxation began in space group P6/mmm with 13 atoms in the primitive cell, and didn't keep that symmetry.", "Another structure of this formula, one from the Materials Project in space group P6/mmm, lies 45 meV per atom below the crystal.", "Spins are opposed in half of the Mn1–Mn2 pairs at 2.77 Å and in none of the Mn2–Mn2 pairs at 2.79 Å. The spins form (001) layers 2.4 Å apart, two up and two down. In the usual hexagonal axes of the undistorted crystal, they are (100) layers.", "This is the lowest state found from ten collinear starts. The list's distances and energies, per Mn, are from rougher runs with fewer k-points, on the structure relaxed from parallel spins. With the two compared states relaxed and with the full k-points, this state lies 16.9 meV per Mn below parallel spins. The list leaves out further states, from +55 up.", "This order ends lower than in the list, after a relaxation that strains the crystal by up to 1.2% and shifts atoms by up to 0.10 Å."]}}